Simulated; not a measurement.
{"formula": "InP", "space_group": "F-43m", "property": "point defect", "of": {"defect": "Sr on In's site"}, "method": {"name": "DD-RSH-CAM supercell at one k-point, with the atoms relaxed from where r²SCAN+rVV10 left them after a search in PBEsol, and corrected for its size, with r²SCAN+rVV10's changes of energy in a larger supercell of 128 atoms", "program": "VASP 6.6.1, with our DFT code for the band gap and the permittivities, and pydefect 0.10.1 for the correction", "known_error": "Four deep acceptors' levels were 0.4 to 1.2 eV deeper than measured; those tests had no larger supercell and no relaxation in the hybrid. This method failed a later check on impurities of many sorts, though it would have passed without the cases in Ge. It missed 6 of 24 measured levels, and we allowed at most a fifth. With each missed one put at a band edge, it was off by 19% of the gap on average, and a guess of mid-gap by 28%. That leaves out 82 more, which it hadn't settled or hadn't been run for. Of the 17 in hosts other than Ge it missed 3, and was off by 14%, against that guess's 25%."}, "notes": ["Charges from +1 to −1 were calculated, in a supercell of 54 atoms whose images lie 12.5 Å apart. There, at one mean-value k-point, away from Γ, VASP relaxed ten defect structures with PBEsol, and then, with r²SCAN+rVV10, the best at each charge that the defect held. A relaxation stops, often at its first step in the second functional, once it is predicted to gain under 4 meV more in the first or 8 meV in the second, and that gain is counted. One that runs out of steps may have up to 50 meV left. The size correction (after Kumagai and Oba) uses a static permittivity of 12.5.", "This Sr has no valence electron left to give once the defect's charge is −1, so at +1 the further holes are on the host's atoms. Only the nearest neighbours are listed, so longer bonds may be left out."], "caution": "Some of these results are doubtful; see the notes after them.", "values": {"host_band_gap_eV": 1.46, "stable_charges": [1, 0, -1], "transition_levels": [{"charges": "+1/0", "above_valence_band_eV": 0.39, "below_conduction_band_eV": 1.06}, {"charges": "0/-1", "above_valence_band_eV": 0.47, "below_conduction_band_eV": 0.99}], "capture_of_a_carrier": {"charge_before": 0, "captures": "electron", "zero_phonon_line_eV": 0.99, "relaxation_energy_eV": 0.31, "mean_phonon_energy_meV": 19, "huang_rhys_factor": 15.9, "classical_barrier_to_nonradiative_capture_eV": 0.38, "emission_peak_if_radiative_eV": 0.68, "emission_width_at_300_K_eV": 0.3}}, "structure": {"cell": {"a": 5.886}, "sites": [["In", "4a", 0, 0, 0], ["P", "4c", 0.25, 0.25, 0.25]], "relaxed_in": "r²SCAN+rVV10", "starting_structure": "a measured one from the Crystallography Open Database"}, "ground_state": {"method": "r²SCAN+rVV10", "program": "our DFT code", "energy_above_hull_meV_per_atom": 0, "magnetic_order": "none"}, "notes_on_the_results": {"notes": ["VASP then relaxed the perfect cell and four of the defect's structures in DD-RSH-CAM, on the same lattice but without dispersion forces. The perfect cell's atoms hardly moved. The valence-band top is the perfect cell's highest level, moved by r²SCAN's step from its k-point to the true top, and the gap of 1.5 eV is DD-RSH-CAM's by our DFT code. DD-RSH-CAM's share of exact exchange falls from 100% at short range to 10% at long range, which is the inverse of the crystal's electronic permittivity, and is half way between at 0.4 Å.", "With r²SCAN+rVV10, VASP also relaxed the states that are stable or nearly so in a larger supercell, of 128 atoms whose images lie 16.6 Å apart, and corrected them likewise. That changed their energies by +0.41 eV at +1, +0.11 eV at 0 and −0.14 eV at −1. DD-RSH-CAM wasn't run in that cell, and its energies at those charges are given the same changes. A still larger cell might move a level by up to as much again, either way.", "As the Fermi level rises through the gap, the defect's charge goes from +1 to 0, then −1. (+1/0) lies 0.39 eV above the valence-band top and 1.06 eV below the conduction-band bottom. (0/−1) lies 0.47 eV above the valence-band top and 0.99 eV below the conduction-band bottom.", "Counting from the valence-band top, the study from r²SCAN+rVV10's energies, in HSE06's gap of 1.4 eV, has (+1/0) unsettled at 0.20 eV; (0/−1) at 0.47 eV. That puts (0/−1) 0.95 eV below HSE06's conduction-band bottom. That study's energy at a charge of 0 isn't plain r²SCAN's, whose self-interaction tends to spread a carrier. The trapped hole's energy is taken from its orbital, as calculated in the same structure without that carrier.", "At a charge of −1, it has 4 P at 2.76 to 2.81 Å, where In had 4 P at 2.55 Å, and lies 0.4 Å off the site. At a charge of 0, with one unpaired electron and 74% of the atoms' spin on three P, it has 4 P at 2.78 to 2.88 Å, where In had 4 P at 2.55 Å, and lies 0.8 Å off the site. At a charge of +1, it has 4 P at 2.87 to 3.08 Å, where In had 4 P at 2.55 Å, and lies 1.1 Å off the site, and one P atom has moved 1.3 Å away from the defect's site, and two P have formed a bond of 2.31 Å.", "The defect's own relaxation in DD-RSH-CAM gained 0.03 eV at +1, 0.01 eV at 0 and 0.01 eV at −1. With self-interaction taken out, the study in r²SCAN traps a hole 0.47 eV from the valence-band top, at a charge of 0. Methods can differ by half an eV or more on such a carrier, even on one structure.", "At a charge of 0 the defect can capture an electron from the conduction-band bottom, which frees 0.99 eV. The atoms then move, by 7.4 amu^½ Å in mass-weighted distance, and give 0.31 eV to phonons, so the emission peaks at 0.68 eV. Of that relaxation, 0.04 eV is the correction for the cell's size, mostly for the ions' polarisation beyond it. The motion and its forces are only those within the cell. By the forces that set off that motion, the phonons' mean energy is 19 meV, and so the Huang–Rhys factor is 16. That makes the band 0.18 eV wide at half its height in the cold, and 0.30 eV at 300 K. The two states' parabolas cross 0.38 eV up, which is the classical barrier to capture without light. Any error in DD-RSH-CAM's gap passes into these energies. Stiff modes rule the phonons' mean energy, so the Huang–Rhys factor is a lower bound. This hybrid's light wasn't checked against measurement.", "The charge 0 is stable by only 0.04 eV, which is within this method's error, so it may not be stable at all.", "The functionals r²SCAN+rVV10, HSE06 and DD-RSH-CAM agree that this defect can turn positive (a donor level) or negative (an acceptor level), and that it is stable at a charge of +1, 0 and −1. A level counts here however deep it is, and needn't dope the crystal. Of the levels that can be compared, (0/−1) differs most: r²SCAN+rVV10, HSE06 and DD-RSH-CAM put it 33%, 23% and 32% of the way up their gaps, and differ by 10% of the gap. Levels that aren't settled in r²SCAN+rVV10 are left out of this comparison, and the functionals may differ more on those. These results aren't independent: each hybrid starts from r²SCAN+rVV10's structures and spins and tries no other charge, and r²SCAN+rVV10 takes HSE06's band edges.", "Across a series of dopants on In's site in this crystal, r²SCAN+rVV10, HSE06 and DD-RSH-CAM mostly agree on the trend of the levels that all three give as values. Among 12 dopants, 31 pairs of those levels have the same charges and lie at least 5% of the gap apart in some functional, and all three put 28 of these pairs in the same order. That leaves out any level that one of them doesn't settle, on which they may agree less. On whether a dopant can turn positive, negative, both or neither anywhere in the gap, they agree for 19 of the 21 whose stable charges all three give.", "The remaining notes are on the crystal's structure and ground state.", "At its size, the gap in r²SCAN+rVV10 is typically 20 to 40% too narrow, by our tests, and can be under half the real one."]}, "run_times": {"this_property": ["Our DFT code, r²SCAN DFPT permittivity and Born charges with their ground state (2 atoms, 432 k-points, 2,000-point k-mesh for the density and further k-points of its own for the field's response): 9 s on 4 vCPUs (Intel Xeon).", "Our DFT code, RPA@r²SCAN dielectric matrix at one q-point with its ground state (2 atoms, 2×2×2 k-mesh, 458 empty bands, 150 eV screening cutoff): 2 s on 4 vCPUs (AMD EPYC).", "Our DFT code, DD-RSH-CAM single point (2 atoms, 7×7×7 k-mesh): 8 s on 16 vCPUs (AMD EPYC).", "Our DFT code, DD-RSH-CAM's screened stand-in single point with band energies (2 atoms, 7×7×7 k-mesh, bands at 2 k-points): 17 s on 16 vCPUs (AMD EPYC).", "Our DFT code, r²SCAN single point, 2 runs (2 atoms): 2 s (6×6×6 k-mesh) and 3 s (9×9×9 k-mesh) on 4 vCPUs (Intel Xeon).", "Our DFT code, r²SCAN single point with band energies, 3 runs (2 atoms): from 4 s (7×7×7 k-mesh, bands at 4 k-points) to 7 s (6×6×6 k-mesh, bands at 45 k-points) on 4 vCPUs, summing to 17 s.", "Our DFT code, HSE06 single point with band energies (2 atoms, 7×7×7 k-mesh, bands at 2 k-points): 11 s on 16 vCPUs (AMD EPYC).", "Our DFT code, r²SCAN DFPT Γ-point phonons, permittivity and Born charges with their ground state (2 atoms, 432 k-points, 2,000-point k-mesh for the density and further k-points of its own for the field's response): 14 s on 4 vCPUs (AMD EPYC).", "pydefect, finite-size charge corrections, 22 runs: 1 to 3 s each on 4 vCPUs, summing to 43 s.", "Its runs, timed or not, include those on the perfect crystal, and the semilocal search for the defect's structures."]}}